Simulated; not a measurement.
{"formula": "Mg2Cd3Se5", "space_group": "I-4m2", "property": "second-order optical susceptibility", "method": {"name": "r²SCAN perturbation theory to third order, for the electrons at low frequency with the ions held, on the structure from r²SCAN+rVV10", "program": "The DFT code, with our own scripts for the figures over directions", "known_error": "In our tests on 17 crystals with gaps over 1.5 eV in r²SCAN, a main entry was typically 15% from the one measured with infrared light and at worst 3 times it, in NaNO₂, and small entries were far rougher."}, "notes": ["The response has local fields but no excitons, and keeps r²SCAN's own gap, which is about 1.8 eV on its k-mesh, though a mesh can miss the band edges.", "d is half of χ⁽²⁾, in Voigt's notation with x, y and z along a, b and c. Symmetry, and Kleinman's at low frequency, gives the entries that aren't listed, and all change sign in the inverted crystal.", "A powder's d is Kurtz and Perry's root mean square over orientations, which ignores phase matching. The largest d is a size, without its sign.", "Miller's ratio is the powder's d over the cube of the mean linear susceptibility.", "The remaining notes are on the crystal's structure and ground state.", "The gap in r²SCAN+rVV10 is typically 20 to 30% too narrow, by our tests."], "caution": "Some of these results are doubtful; see the notes after them.", "values": {"powder_d_pm_per_V": 12.8, "largest_d_with_pump_and_harmonic_polarised_alike_pm_per_V": 17.5, "light_polarised_for_that_d": "at θ = 55° from z and φ = 0° from x", "d_pm_per_V": {"d31": -15.2}, "refractive_indices_for_light_polarised": {"across c": 2.331, "along c": 2.315}, "miller_ratio_pm_per_V": 0.15}, "structure": {"cell": {"a": 4.27, "c": 30.065}, "sites": [["Mg", "4e", 0, 0, 0.4008], ["Cd", "2a", 0, 0, 0], ["Cd", "4e", 0, 0, 0.1984], ["Se", "2c", 0, 0.5, 0.25], ["Se", "4f", 0, 0.5, 0.0519], ["Se", "4f", 0, 0.5, 0.6466]], "relaxed_in": "r²SCAN+rVV10", "starting_structure": "a calculated one, made by putting other elements into a structure from the Materials Project or the Crystallography Open Database and relaxing it with the learned potential PET-OMat"}, "ground_state": {"method": "r²SCAN+rVV10", "program": "dft", "energy_above_hull_meV_per_atom": 12, "magnetic_order": "none"}, "notes_on_the_results": {"notes": ["The k-points, the basis and the real-space grids leave an error of up to about 13% of the largest entry of χ⁽²⁾. That is the program's own bound, whose part from the k-points was 2 to 25 times the true error in our tests."]}, "run_times": {"this_property": ["r²SCAN DFPT Raman tensors and χ⁽²⁾ with their ground state, 2 runs (10 atoms): 36 min (49 k-points, 128-point k-mesh for the field's response in a reduced basis) and 58 min (81 k-points, 400-point k-mesh for the field's response in a reduced basis) on 16 vCPUs (AMD EPYC).", "r²SCAN DFPT Raman tensors and χ⁽²⁾ with their ground state (10 atoms, 200 k-points, 896-point k-mesh for the field's response in a reduced basis): 2.5 h on 32 vCPUs (AMD EPYC).", "Together these used 106 vCPU-hours."]}}